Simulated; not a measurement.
{"formula": "La(SeO3)F", "space_group": "P2_1/c", "property": "band gap", "method": {"name": "HSE06, without phonons or spin–orbit coupling, but for the values that name the coupling", "program": "dft", "known_error": "In our tests on crystals other than halides to which it gave 4 to 6 eV, HSE06 missed 14 measured band gaps by 0.4 eV on average, nearly always too narrow, and 28 edges of absorption by as much, either way."}, "notes": ["HSE06's band edges were sought on its k-mesh, at points where the ground state's bands lie at or near their edges, and where its own levels pointed to a narrower gap. So a place that symmetry doesn't fix is usually taken from those bands, and is only rough.", "Coordinates of k are in the reciprocal axes of the conventional cell.", "The remaining notes are on the crystal's structure and ground state.", "A crystal with this formula and space group has been made, but this one began from another, predicted structure, and needn't have the same arrangement of atoms."], "structure": {"cell": {"a": 6.918, "b": 7.191, "c": 7.596, "beta": 102.03}, "sites": [["La", "4e", 0.1521, 0.129, 0.3181], ["Se", "4e", 0.3481, 0.6101, 0.2874], ["O", "4e", 0.1807, 0.0389, 0.6523], ["O", "4e", 0.1817, 0.7113, 0.7804], ["O", "4e", 0.4922, 0.6772, 0.1457], ["F", "4e", 0.1732, 0.1111, 0.0135]], "relaxed_in": "r²SCAN", "starting_structure": "a guess, made by putting other elements into another crystal's structure, and relaxing or resizing it with learned potentials"}, "values": {"band_gap_eV": 5.86, "gap_type": "indirect", "valence_top_at": "near k = (0.14, 0.03, −0.16)", "conduction_bottom_at": "zone-boundary point k = (0, 0.5, 0.5)", "least_direct_gap_eV": 5.97, "least_direct_gap_at": "near k = (0.03, 0.28, 0.23)", "band_gap_with_spin_orbit_eV": 5.84}, "ground_state": {"method": "r²SCAN", "program": "dft", "energy_above_hull_meV_per_atom": 22, "band_gap_eV": 4.79, "magnetic_order": "none"}, "notes_on_the_results": {"notes": ["The gap with spin–orbit coupling is HSE06's, less the 0.02 eV that the coupling takes from the gap in r²SCAN on this structure.", "The remaining notes are on the crystal's structure and ground state.", "Another structure of this formula, one from the Materials Project in space group P2_1/c too but with its atoms arranged differently, lies 18 meV per atom below the crystal."]}, "run_times": {"this_property": ["HSE06 single point with band energies (24 atoms, 16 k-points, bands at 7 k-points): 19 s on 16 vCPUs (AMD EPYC).", "r²SCAN+SOC single point with band energies (24 atoms, 24 k-points, with a search for the band edges over many further k-points): 53 s on 16 vCPUs (Intel Xeon).", "Together these used 19 vCPU-minutes.", "Of these, the runs added for a study of the band edges with spin–orbit coupling (methods run: r²SCAN+SOC) used 14 vCPU-minutes.", "A calculation may also rest on runs that weren't added for it."]}}